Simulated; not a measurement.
{"formula": "MoFeCo6", "space_group": "P4/mmm", "property": "Bader charges", "method": {"name": "r²SCAN, with Bader's analysis of the density", "program": "our DFT code", "known_error": "In our tests on over 100 crystals, our DFT code's and VASP's mean charges of an element differed by 0.01 e in the median, and by about 0.3 e at most, in perchlorates, where our DFT code's match a calculation with all the electrons."}, "notes": ["A Bader charge is not an oxidation state: in a salt it's usually smaller, and in an alloy it also counts how the atoms share the space.", "Our own script averages the atoms' charges, and gives any maximum of the density on a bond between two like atoms of a non-metal or metalloid to those atoms.", "Electrons between the atoms, as in an electride, count as an atom's unless the density has a maximum there.", "The remaining notes are on the crystal's structure and ground state.", "r²SCAN puts the magnetic metals Cr, Fe and Co too low in energy beside many of their compounds, so one that has been made can seem unstable, most of all where that element is among its competing phases.", "r²SCAN can give a metal moments that are too large, or that the real one lacks, and can choose the wrong order."], "values": {"mean_charges_e": {"Mo": 0.63, "Fe": 0.39, "Co": -0.17}, "mean_basin_volumes_Å3": {"Mo": 12.9, "Fe": 10.3, "Co": 11.1}}, "structure": {"cell": {"a": 5.052, "c": 3.512}, "sites": [["Mo", "1a", 0, 0, 0], ["Fe", "1c", 0.5, 0.5, 0], ["Co", "2f", 0, 0.5, 0], ["Co", "4k", 0.2537, 0.2537, 0.5]], "relaxed_in": "r²SCAN", "starting_structure": "a calculated one from the Alexandria database"}, "ground_state": {"method": "r²SCAN", "program": "our DFT code", "energy_above_hull_meV_per_atom": 189, "magnetic_order": "ferromagnetic"}, "run_times": {"this_property": ["Our DFT code, r²SCAN single point with Bader charges (8 atoms, 980 k-points, spin-polarised): 3.5 min on 4 vCPUs (Intel Xeon)."]}}